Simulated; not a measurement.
{"formula": "Ca3Cr2O7", "space_group": "Cmc2_1", "property": "magnetic ground state among collinear orders", "method": {"name": "r²SCAN+U (U = 1 eV on Cr)", "program": "dft", "known_error": "On oxides and halides with a U in our tests, it told rightly whether a magnet has a net moment or is an antiferromagnet in 158 of 184, missed measured ordered moments by 0.3 μB on average, and gave an order to 10 of 11 that really have none. Its competing phases and elements may have used any of our builds. Put on one zero, their energies agreed within 0.13 meV per atom in nine of ten, but about one magnetic run in fifty ended in another state."}, "notes": ["The moments are spins alone, and a site's is that within a sphere whose radius is about 0.4 of its atom's shortest bond."], "caution": "Some of these results are doubtful; see the notes after them.", "values": {"magnetic_order": "antiferromagnetic", "kind_of_order_is_decided_in_this_method": true, "net_moment_μB_per_formula_unit": 0.0, "site_moments_μB": {"Cr": [1.62, -1.62]}, "list_of_orders": [{"order": "the ground state's order (spins opposed in all of the Cr–Cr pairs at 3.75 Å, all at 3.76 Å, all at 3.79 Å and none at 5.33 Å)", "energy_meV_per_magnetic_atom": -24}, {"order": "spins opposed in half of the Cr–Cr pairs at 3.75 Å, half at 3.76 Å, all at 3.79 Å and 2/3 at 5.33 Å", "energy_meV_per_magnetic_atom": -18.9}, {"order": "spins opposed in all of the Cr–Cr pairs at 3.75 Å, none at 3.76 Å, all at 3.79 Å and 2/3 at 5.33 Å", "energy_meV_per_magnetic_atom": -18.5}, {"order": "spins opposed in half of the Cr–Cr pairs at 3.75 Å, half at 3.76 Å, all at 3.79 Å and 1/3 at 5.33 Å", "energy_meV_per_magnetic_atom": -15.6}, {"order": "parallel spins", "energy_meV_per_magnetic_atom": 0}]}, "structure": {"cell": {"a": 19.051, "b": 5.35, "c": 5.308}, "sites": [["Ca", "4a", 0, 0.2449, 0], ["Ca", "8b", 0.1848, 0.2392, 0.0516], ["Cr", "8b", 0.0986, 0.2518, 0.5296], ["O", "4a", 0, 0.309, 0.5359], ["O", "8b", 0.0858, 0.036, 0.2531], ["O", "8b", 0.1084, 0.4639, 0.805], ["O", "8b", 0.1964, 0.201, 0.5179]], "relaxed_in": "r²SCAN+U (U = 1 eV on Cr)", "starting_structure": "a calculated one from the Materials Project"}, "ground_state": {"method": "r²SCAN+U", "program": "dft", "energy_above_hull_meV_per_atom": 35}, "notes_on_the_results": {"notes": ["By their coarse meshes of k-points, the list's energies can be several meV off.", "Spins are opposed in all of the Cr–Cr pairs at 3.76 Å and in all at 3.78 Å. The spins form (110) layers 1.0 to 1.6 Å apart, two up and two down. The pairs that O bridges at over 140° are Cr–O–Cr at 3.76 Å (161 to 162°) and 3.78 Å (160°), all opposed.", "This is the lowest state found from 20 collinear starts. The list's distances and energies, per Cr, are from rougher runs with fewer k-points, on the structure relaxed from parallel spins. With the two compared states relaxed and with the full k-points, this state lies 31 meV per Cr below parallel spins. The list leaves out further states, from −13.5 up.", "The electrons with a U may settle in several states, and this is the lowest that a search found in this cell.", "In our tests on oxides of tetravalent or pentavalent Cr, so narrow a gap in r²SCAN with a U was typically a quarter of HSE06's. So it may be several times too narrow, though the only one that we could set against measurement was too wide."]}}